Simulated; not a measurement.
{"formula": "Ba3NiRuSbO9", "space_group": "P-3m1", "property": "band gap", "method": {"name": "HSE06, without phonons or spin–orbit coupling", "program": "dft", "known_error": "In our tests on 44 magnetic insulators of 3d metals, HSE06 missed the measured gap, mostly an edge of absorption, by 0.7 eV on average, and was usually too wide."}, "notes": ["Whether the gap is direct is judged in the zone of the magnetic cell, which is twice as large as the crystal's primitive cell and folds its bands.", "Excitations within a partly filled d shell can absorb light far below this gap.", "Spin–orbit coupling, which is left out, may change this gap.", "An atomic sphere holds only a third to three quarters of a 4d or 5d ion's spin.", "The remaining notes are on the crystal's structure and ground state.", "The magnetic orders were compared without spin–orbit coupling, which is strong on Ru, and can change which is lowest.", "r²SCAN+U can choose the wrong magnetic order, or give one to a crystal that really has none."], "caution": "Some of these results are doubtful; see the notes after them.", "values": {"band_gap_eV": 2.58, "gap_type": "indirect", "least_direct_gap_eV": 2.67, "band_gap_with_spin_orbit_eV": null, "sizes_of_the_largest_moments_within_atomic_spheres_μB": {"Ni": 1.74, "Ru": 1.5, "O": 0.26}}, "structure": {"cell": {"a": 5.808, "c": 14.293}, "sites": [["Ba", "2c", 0, 0, 0.2498], ["Ba", "2d", "1/3", "2/3", 0.0865], ["Ba", "2d", "1/3", "2/3", 0.4081], ["Ni", "1a", 0, 0, 0], ["Ni", "1b", 0, 0, 0.5], ["Ru", "2d", "1/3", "2/3", 0.6485], ["Sb", "2d", "1/3", "2/3", 0.8445], ["O", "6i", 0.1711, 0.8289, 0.5812], ["O", "6i", 0.1686, 0.8314, 0.9146], ["O", "6i", 0.4827, 0.5173, 0.7464]], "relaxed_in": "r²SCAN+U (U = 2.4 eV on Ni)", "starting_structure": "a calculated one from the Materials Project"}, "ground_state": {"method": "r²SCAN+U", "program": "dft", "energy_above_hull_meV_per_atom": 0, "band_gap_eV": 1.3, "band_gap_with_spin_orbit_eV": 1.29, "magnetic_order": "antiferromagnetic"}, "notes_on_the_results": {"notes": ["HSE06 can hold up moments and open a false gap in a compound of a 4d or 5d metal that is really a metal, as many ruthenates and molybdates are.", "HSE06 with spin–orbit coupling isn't set up here for magnets. The change that the coupling makes in r²SCAN+U would leave a gap of 2.57 eV, but what it does to this partly filled shell there needn't hold in HSE06.", "The remaining notes are on the crystal's structure and ground state.", "In its magnetic order, a distortion shifts atoms by up to 0.09 Å, which is averaged out in the structure that is given."]}, "run_times": {"this_property": ["HSE06 single point with band energies (60 atoms, 8 k-points, bands at 4 k-points, spin-polarised): 1.8 min on 32 vCPUs (AMD EPYC)."]}}